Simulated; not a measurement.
{"material": "amorphous SiO₂/largely crystalline HfO₂ with an oxide layer of 75% P and 25% Pa", "family": "dipole layers between amorphous silica and largely crystalline hafnia", "design": {"dopant": "P", "codopant": "Pa", "share": 25}, "added_cations_1e14_per_cm2": {"P": 5.44, "Pa": 1.81}, "method": "Learned potentials made this structure. NEP89 quenched the two films, and PET-MAD relaxed them, and then, with every mass set to 25 u, melted the middle of the stack at 5000 K, held it at 3200 K for 4.5 ps, cooled it to 1400 K in 9 ps and then to 100 K, and relaxed it. r²SCAN at 500 eV (PAW, Γ point, dipole correction) then relaxed it for up to 12 steps, towards 0.12 eV/Å. Atoms tagged 0 stayed where the potentials put them, and those tagged 2 moved as one body. The undoped stacks' and crystalline oxides' values were calculated beforehand in the DFT code, with the same PAW files. A threshold shift is the vacuum step of a blank, which is the same stack with a layer of HfO₂, less this stack's. In trials with P alone, no chain of bonds joined the silica to the hafnia in 3 of 16 cells. The shift of such a cell is that of two separate faces with the oxide between them, and not of a bonded gate stack.", "check_against_measurements": "This method missed its check: for six elements, differences between mean shifts were 0.32 V off, where 0.25 was allowed and predicting no change gives 0.44. That supports a large change's direction, and not its size. The other quantities are unchecked. No measured shift was compared for P. No measured shift was compared for Pa.", "limits": "There is no silicon channel, gate metal or fixed charge, and the layer was put at the interface by hand. The potentials have no explicit long-range electrostatics. PET-MAD's energies favour large dipoles more than r²SCAN's do, so it probably exaggerates differences between layers. The slab's free faces can set its gap. The melt's height is fixed by an assumed volume for each oxide, which the added thickness mostly repeats.", "note": "This is one small glass. Its step scatters from glass to glass by 0.6 to 1.2 V, depending on the layer, so only the mean of many is a prediction. A state's shares are as the DFT code divides it among the atoms, and another division would give other shares.", "zero_of_the_shifts": "The blank only adds HfO₂ to HfO₂, which should shift nothing, yet its vacuum step lies 0.26 ± 0.05 V from that of the stack with no layer, for an unknown cause. So the zero of these shifts is unsure by about that much, and those from the blank were mostly more negative than the measured ones.", "threshold_shift_of_all_cells_V": {"mean": -0.594, "standard_error": 0.094, "cells": 126, "mean_from_the_stack_with_no_layer": -0.326}, "r2SCAN": {"vacuum_step_hafnia_less_silica_eV": 0.334, "slab_gap_eV": 2.2, "highest_filled_state_shares": {"Si": 0.06, "O": 0.93, "Hf": 0.0, "P": 0.0, "Pa": 0.0}, "lowest_empty_state_shares": {"Si": 0.0, "O": 0.08, "Hf": 0.01, "P": 0.0, "Pa": 0.91}, "threshold_shift_V": -2.117, "largest_force_left_eV_per_angstrom": 0.08, "dopants": {"P": {"effective_coordination_number": 3.92, "oxygen_bond_angstrom": 1.534, "share_of_its_oxygens_on_Si": 0.39, "share_of_its_oxygens_on_Hf": 0.39}, "Pa": {"effective_coordination_number": 3.85, "oxygen_bond_angstrom": 2.093, "share_of_its_oxygens_on_Si": 0.1, "share_of_its_oxygens_on_Hf": 0.7}}, "Si_O_Si_bridges": 42, "oxygens_on_one_Si": 12, "O_O_bonds": 0}, "structure_from_the_learned_potentials": {"cell_angstrom": [10.5, 10.5, 30.0], "elements": "Si Si Si O O Si O Si O O O O O Si O Si O Si O O O Si O O Si O O O O O Si Si Si O Si Si O Si O O O O Si O Si O O O O O Si Si O O O Si Si O O O Si O O Si O O O O O O O O O O Hf O Hf Hf Hf O O Hf O O O O O O Hf Hf O Hf Hf O O Hf Hf O O Hf Hf Hf O O O Hf O Hf O Hf Hf O O O O O Hf O O Hf O O O O O O O O O O Hf O O O O O Hf O O Hf O O O Hf P O O O O P O O O Pa O Pa O O O O O P O P O O O O P O O P", "tags": "0111111110000101010111011111001000110011111001111100000000010000100101112111222211211221122121221212212121112212111211221111212112112221212222211111111111111111111111111111", "positions_angstrom": [[6.223, 4.49, 6.381], [2.148, 4.475, 13.256], [7.539, 3.172, 8.922], [2.64, 2.986, 13.465], [9.3, 7.783, 12.525], [0.722, 5.528, 10.745], [0.975, 4.768, 9.352], [7.651, 4.514, 13.957], [7.56, 5.712, 12.851], [4.187, 0.811, 5.73], [7.568, 8.087, 5.832], [6.368, 3.982, 7.909], [7.666, 4.291, 5.633], [4.263, 8.202, 11.152], [9.73, 7.758, 7.313], [6.9, 1.51, 13.769], [4.166, 2.169, 7.925], [6.157, 1.416, 10.908], [9.373, 4.705, 7.568], [1.218, 3.334, 20.83], [2.066, 1.914, 15.752], [2.119, 1.554, 14.174], [4.89, 8.663, 6.186], [9.51, 0.565, 15.648], [8.467, 6.52, 11.77], [1.299, 6.999, 10.448], [7.542, 7.06, 10.57], [6.607, 2.868, 10.262], [3.679, 10.112, 8.024], [10.27, 10.38, 7.041], [7.618, 0.354, 8.844], [9.988, 9.17, 8.055], [6.169, 7.696, 6.641], [6.127, 0.39, 8.206], [6.19, 7.639, 9.857], [2.875, 7.28, 13.723], [9.416, 6.224, 5.284], [9.2, 7.764, 5.778], [9.053, 3.584, 9.554], [1.449, 4.616, 11.818], [8.117, 5.062, 17.632], [9.677, 5.657, 11.187], [1.478, 8.566, 10.144], [8.571, 9.499, 8.732], [10.389, 3.931, 8.58], [5.67, 8.958, 10.737], [8.11, 1.775, 8.215], [4.796, 6.844, 10.315], [3.001, 8.923, 10.425], [7.41, 0.475, 10.447], [9.216, 4.729, 5.937], [3.746, 9.859, 6.404], [6.428, 7.874, 8.265], [5.076, 3.48, 5.776], [2.205, 9.547, 5.863], [0.645, 10.102, 5.708], [0.906, 2.618, 6.038], [0.977, 9.071, 8.675], [0.717, 1.18, 5.236], [3.17, 5.718, 13.324], [3.995, 2.358, 6.304], [5.842, 6.102, 6.343], [2.51, 2.918, 5.912], [4.596, 0.791, 8.687], [4.693, 1.041, 10.272], [0.59, 2.769, 7.658], [10.373, 3.712, 5.361], [2.668, 0.23, 13.61], [10.183, 8.895, 5.012], [7.059, 4.967, 15.393], [5.998, 1.17, 12.49], [3.9, 8.044, 12.716], [9.812, 4.786, 23.165], [8.199, 3.346, 21.262], [2.626, 6.466, 17.086], [4.658, 1.255, 21.337], [1.063, 0.651, 23.458], [6.312, 8.559, 24.555], [2.808, 3.313, 24.558], [6.312, 10.033, 23.166], [2.097, 8.37, 18.192], [8.004, 4.784, 19.85], [6.311, 2.061, 22.973], [1.113, 8.646, 20.985], [4.709, 6.155, 21.163], [4.56, 2.016, 24.93], [1.062, 2.021, 24.93], [9.417, 1.078, 19.17], [6.521, 2.063, 20.987], [9.811, 3.315, 24.558], [2.813, 10.036, 23.172], [9.808, 7.647, 20.848], [6.308, 3.312, 24.557], [8.038, 0.866, 21.363], [1.062, 7.269, 24.931], [9.815, 8.564, 24.559], [2.725, 1.872, 20.743], [2.812, 2.063, 22.972], [0.781, 5.821, 17.647], [4.561, 0.649, 23.457], [4.559, 5.898, 23.451], [5.922, 8.376, 17.795], [6.315, 7.31, 22.968], [9.534, 6.205, 19.397], [8.057, 2.017, 24.929], [9.879, 2.152, 20.869], [6.172, 3.767, 19.926], [0.917, 4.956, 19.621], [8.062, 7.266, 24.924], [1.061, 5.903, 23.455], [6.461, 7.485, 20.919], [1.058, 4.463, 24.984], [5.214, 8.691, 19.776], [1.373, 2.603, 18.258], [2.765, 5.864, 19.277], [4.56, 4.458, 24.979], [3.122, 2.744, 17.269], [0.761, 6.041, 21.272], [9.818, 2.066, 22.974], [2.812, 8.562, 24.557], [0.259, 8.27, 16.498], [3.66, 3.167, 19.313], [8.448, 0.964, 13.437], [7.667, 7.81, 17.212], [8.06, 4.459, 24.98], [8.048, 6.092, 21.406], [9.814, 10.036, 23.171], [8.081, 8.594, 20.782], [9.694, 3.637, 19.263], [6.311, 4.783, 23.165], [9.416, 6.878, 17.41], [4.535, 6.885, 17.76], [4.563, 7.264, 24.924], [2.81, 7.313, 22.971], [9.822, 7.315, 22.972], [0.992, 0.911, 21.373], [8.06, 5.898, 23.453], [6.537, 6.304, 19.302], [2.808, 4.786, 23.169], [8.061, 0.648, 23.458], [4.564, 9.706, 24.982], [8.06, 9.708, 24.983], [1.064, 9.712, 24.988], [4.732, 5.158, 19.245], [0.11, 8.597, 12.7], [7.71, 2.829, 16.677], [0.367, 1.604, 13.742], [2.879, 7.407, 15.288], [10.131, 8.514, 18.774], [9.773, 0.661, 14.19], [5.723, 4.298, 17.401], [3.144, 4.593, 16.713], [10.353, 3.662, 16.114], [2.978, 8.507, 20.388], [6.919, 3.122, 13.671], [10.004, 1.955, 17.498], [1.056, 4.953, 14.391], [6.399, 0.775, 15.114], [9.251, 4.14, 13.96], [0.863, 10.498, 17.644], [6.629, 0.058, 17.627], [10.202, 4.717, 15.065], [2.958, 10.431, 19.921], [5.666, 0.362, 16.48], [9.614, 6.039, 15.478], [4.686, 1.482, 16.771], [1.258, 7.732, 13.21], [10.206, 9.68, 13.71], [0.715, 9.02, 17.764], [0.486, 9.244, 11.341], [5.014, 9.47, 16.27], [7.107, 4.216, 16.813]]}, "structure_after_r2SCAN": {"cell_angstrom": [10.5, 10.5, 30.0], "elements": "Si Si Si O O Si O Si O O O O O Si O Si O Si O O O Si O O Si O O O O O Si Si Si O Si Si O Si O O O O Si O Si O O O O O Si Si O O O Si Si O O O Si O O Si O O O O O O O O O O Hf O Hf Hf Hf O O Hf O O O O O O Hf Hf O Hf Hf O O Hf Hf O O Hf Hf Hf O O O Hf O Hf O Hf Hf O O O O O Hf O O Hf O O O O O O O O O O Hf O O O O O Hf O O Hf O O O Hf P O O O O P O O O Pa O Pa O O O O O P O P O O O O P O O P", "tags": "0111111110000101010111011111001000110011111001111100000000010000100101112111222211211221122121221212212121112212111211221111212112112221212222211111111111111111111111111111", "positions_angstrom": [[6.223, 4.49, 6.381], [2.275, 4.823, 13.232], [7.556, 3.192, 8.903], [2.838, 3.384, 13.574], [9.421, 8.034, 12.52], [0.776, 5.632, 10.72], [0.951, 4.826, 9.333], [7.802, 4.86, 13.98], [7.666, 6.012, 12.839], [4.187, 0.811, 5.73], [7.568, 8.087, 5.832], [6.368, 3.982, 7.909], [7.666, 4.291, 5.633], [4.339, 8.391, 11.101], [9.73, 7.758, 7.313], [7.08, 1.868, 13.728], [4.166, 2.169, 7.925], [6.198, 1.511, 10.904], [9.373, 4.705, 7.568], [1.598, 4.171, 20.795], [2.049, 2.563, 15.884], [2.253, 2.013, 14.35], [4.89, 8.663, 6.186], [9.748, 0.999, 15.619], [8.584, 6.778, 11.764], [1.416, 7.084, 10.45], [7.648, 7.29, 10.559], [6.622, 2.942, 10.225], [3.679, 10.112, 8.024], [10.27, 10.38, 7.041], [7.625, 0.377, 8.839], [9.988, 9.17, 8.055], [6.169, 7.696, 6.641], [6.127, 0.39, 8.206], [6.254, 7.748, 9.867], [3.009, 7.638, 13.655], [9.416, 6.224, 5.284], [9.2, 7.764, 5.778], [9.07, 3.58, 9.552], [1.51, 4.751, 11.812], [8.33, 5.694, 17.588], [9.736, 5.863, 11.137], [1.535, 8.648, 10.135], [8.571, 9.499, 8.732], [10.389, 3.931, 8.58], [5.723, 9.131, 10.612], [8.104, 1.794, 8.177], [4.879, 6.971, 10.39], [3.055, 9.043, 10.352], [7.449, 0.562, 10.435], [9.216, 4.729, 5.937], [3.746, 9.859, 6.404], [6.428, 7.874, 8.265], [5.076, 3.48, 5.776], [2.205, 9.547, 5.863], [0.645, 10.102, 5.708], [0.906, 2.618, 6.038], [0.977, 9.071, 8.675], [0.717, 1.18, 5.236], [3.252, 6.101, 13.148], [3.995, 2.358, 6.304], [5.842, 6.102, 6.343], [2.51, 2.918, 5.912], [4.596, 0.791, 8.687], [4.734, 1.098, 10.27], [0.59, 2.769, 7.658], [10.373, 3.712, 5.361], [2.866, 0.657, 13.985], [10.183, 8.895, 5.012], [7.23, 5.392, 15.382], [6.143, 1.424, 12.5], [4.019, 8.432, 12.667], [10.155, 5.681, 23.1], [8.555, 4.169, 21.209], [2.912, 7.03, 17.047], [4.987, 2.096, 21.266], [1.406, 1.546, 23.392], [6.655, 9.454, 24.489], [3.151, 4.208, 24.492], [6.655, 10.928, 23.1], [2.428, 8.96, 18.184], [8.362, 5.552, 19.794], [6.654, 2.956, 22.907], [1.352, 9.53, 20.886], [5.035, 6.964, 21.117], [4.903, 2.911, 24.865], [1.405, 2.916, 24.865], [9.838, 1.782, 19.092], [6.837, 2.888, 20.935], [10.155, 4.21, 24.492], [3.156, 10.931, 23.106], [10.091, 8.472, 20.758], [6.652, 4.206, 24.491], [8.385, 1.714, 21.281], [1.405, 8.164, 24.865], [10.158, 9.459, 24.494], [3.031, 2.641, 20.626], [3.155, 2.958, 22.906], [1.064, 6.445, 17.61], [4.905, 1.544, 23.391], [4.902, 6.792, 23.385], [6.237, 8.894, 17.768], [6.658, 8.204, 22.903], [9.83, 6.958, 19.328], [8.401, 2.911, 24.863], [10.203, 2.94, 20.789], [6.512, 4.605, 19.941], [1.215, 5.746, 19.621], [8.406, 8.161, 24.858], [1.404, 6.797, 23.389], [6.783, 8.291, 20.857], [1.401, 5.358, 24.918], [5.419, 9.346, 19.713], [1.874, 2.937, 18.453], [3.09, 6.494, 19.208], [4.903, 5.352, 24.913], [3.498, 3.361, 17.307], [1.134, 6.956, 21.184], [10.161, 2.96, 22.908], [3.156, 9.456, 24.492], [0.661, 8.802, 16.394], [4.067, 3.901, 19.216], [8.64, 1.36, 13.389], [7.992, 8.455, 17.066], [8.403, 5.354, 24.914], [8.38, 6.935, 21.326], [10.157, 10.931, 23.105], [8.372, 9.418, 20.604], [10.082, 4.368, 19.205], [6.654, 5.678, 23.1], [9.705, 7.507, 17.308], [4.858, 7.41, 17.64], [4.906, 8.159, 24.858], [3.154, 8.208, 22.905], [10.166, 8.21, 22.906], [1.314, 1.745, 21.309], [8.404, 6.793, 23.387], [6.865, 7.128, 19.203], [3.152, 5.68, 23.103], [8.405, 1.542, 23.392], [4.907, 10.601, 24.916], [8.403, 10.603, 24.917], [1.407, 10.606, 24.922], [5.064, 5.908, 19.221], [0.203, 8.889, 12.683], [7.999, 3.365, 16.754], [0.564, 1.981, 13.697], [3.12, 7.801, 15.196], [10.442, 9.184, 18.63], [9.956, 1.051, 14.156], [5.968, 4.809, 17.426], [3.341, 5.145, 16.617], [10.546, 4.35, 16.245], [3.234, 9.218, 20.436], [7.085, 3.476, 13.626], [10.566, 2.461, 17.425], [1.202, 5.392, 14.328], [6.631, 1.198, 15.106], [9.413, 4.55, 14.045], [1.247, 11.044, 17.466], [6.729, 0.567, 17.619], [10.373, 5.254, 15.075], [3.294, 11.13, 19.954], [5.816, 0.804, 16.425], [9.829, 6.624, 15.37], [4.829, 1.948, 16.622], [1.374, 8.081, 13.208], [10.314, 10.052, 13.598], [1.084, 9.574, 17.656], [0.569, 9.428, 11.269], [5.211, 9.909, 16.2], [7.362, 4.727, 16.845]]}, "run_times": ["melt and quench of 2 cells with the learned potential PET-MAD, 64 runs (172 atoms): 2,131 to 17,304 s each on 4 vCPUs (AMD EPYC, Intel Xeon).", "r²SCAN relaxation, 128 runs (172 atoms): 285 to 2,963 s each on 16 vCPUs (AMD EPYC, Intel Xeon).", "HSE06 single point, 4 runs (172 atoms): 396 to 627 s each on 16 vCPUs (AMD EPYC)."]}